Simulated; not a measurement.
{"formula": "VCrRhPt", "space_group": "I-4m2", "property": "altermagnetism and spin splitting", "method": {"name": "r²SCAN", "program": "dft", "known_error": "Its classing of a given order agreed with a second analysis for all 137 antiferromagnets in our tests, so it is as sure as the calculated order and structure."}, "notes": ["In the calculated order, spins are opposed in all of the Cr–V pairs at 2.73 Å and in none at 3.74 Å. The real crystal's pattern can be another.", "The values leave out spin–orbit coupling.", "The remaining notes are on the crystal's structure and ground state.", "r²SCAN puts the magnetic metals Cr, Fe and Co too low in energy beside many of their compounds, so one that has been made can seem unstable, most of all where that element is among its competing phases.", "r²SCAN can give a metal moments that are too large, or that the real one lacks, and can choose the wrong order."], "values": {"is_altermagnet": false, "largest_spin_moment_within_a_sphere_μB": 2.82}, "structure": {"cell": {"a": 3.856, "c": 7.487}, "sites": [["V", "2a", 0, 0, 0], ["Cr", "2b", 0, 0, 0.5], ["Rh", "2c", 0, 0.5, 0.25], ["Pt", "2d", 0, 0.5, 0.75]], "relaxed_in": "r²SCAN", "starting_structure": "a calculated one from the Alexandria database"}, "ground_state": {"method": "r²SCAN", "program": "dft", "energy_above_hull_meV_per_atom": 37, "magnetic_order": "antiferromagnetic"}, "notes_on_the_results": {"notes": ["It isn't an altermagnet, since a translation takes one spin's atoms to the other's, which makes the two spins' bands the same at every k-point. None of the orders that were searched is one."]}}